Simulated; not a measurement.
{"formula": "EuSe", "space_group": "Fm-3m", "property": "the optical frequencies, with the atoms that move in each", "method": {"name": "lattice dynamics at Γ, starting from the crystal as relaxed in optB86b-vdW", "program": "VASP 6.6.1", "run_in": "optB86b-vdW", "as_run": ["VASP calculated the vibrations at Γ from displacements in optB86b-vdW, for the relaxed crystal, in its magnetic order."], "in_general": "The harmonic frequencies at the zone centre of the primitive cell are calculated in the ground state's own method and magnetic order, for a metal or an insulator. They leave out the longitudinal shift, anharmonicity and the rest of the zone, so they can't show that a crystal is stable. Against 15 or more crystals' measurements, r²SCAN's and HSE06's highest frequency was typically 2 or 3% off, more if soft. Our DFT code gives the force constants, or VASP the forces on displaced atoms, from which our own scripts take them. The scripts impose the crystal's symmetry and the acoustic sum rule, and find the modes.", "caveats": ["The ground state's runs didn't search the filling of the open d or f shell, so a state of lower energy, perhaps with a gap, may have been missed."]}, "notes": ["VASP calculated the vibrations at Γ from displacements in optB86b-vdW, for the relaxed crystal, in its magnetic order."], "structure": {"cell": {"a": 6.038}, "sites": [["Eu", "4a", 0, 0, 0], ["Se", "4b", 0.5, 0.5, 0.5]], "relaxed_in": "optB86b-vdW", "starting_structure": "a measured one from the Crystallography Open Database"}, "values": {"lowest_optical_vibration_at_Γ_in_cm⁻¹": 146, "highest_vibration_at_Γ_without_the_longitudinal_shift_in_cm⁻¹": 146}, "notes_on_the_results": {"notes": ["Optical vibrations at Γ in cm⁻¹: 146 (×3). Its kinetic energy is 66% Se and 34% Eu.", "Each element's frequency in cm⁻¹, if one of its atoms moved in every primitive cell, all in step, with the other atoms held, as a root mean square over sites and directions: Eu 85 and Se 118. The root mean square of all the frequencies at Γ, with the three acoustic ones as zero, is 103 cm⁻¹."]}, "run_times": {"this_calculation": ["VASP, optB86b-vdW forces in one displaced cell for Γ phonons, 2 runs (2 atoms, 15×15×15 k-mesh, spin-polarised): 2.5 to 3.5 min each on 16 vCPUs (Intel Xeon)."]}}